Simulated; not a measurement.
{"title": "Selective deposition: HfCl₄ [hafnium tetrachloride] on a layer of the inhibitor BuPO₃H₂ [butylphosphonic acid] on bare C54-TiSi₂(001)", "layer": {"each_molecule_binds_by": "BuPO₃H₂ → PC₄H₁₀O₃* + H*", "molecules_in_the_full_cell": 6, "molecules_per_nm2": 3.8, "note": "The layer is taken as given here, whether or not it would form and last at a process's temperature. Its groups differ in their H atoms, and by their shortest bonds the cell has 4 PC₄H₁₀O₃, 1 PC₄H₁₁O₃ and 1 PC₄H₉O₃."}, "notation": "A star marks what is bound to the surface, and an inhibitor's group is written as its formula in square brackets.", "series": [{"series": "Selective deposition: HfCl₄ [hafnium tetrachloride] on a layer of BuPO₃H₂ [butylphosphonic acid] on each surface", "what_changes": "the surface"}, {"series": "Selective deposition: each precursor on a layer of BuPO₃H₂ [butylphosphonic acid] on bare C54-TiSi₂(001)", "what_changes": "the precursor"}, {"series": "Selective deposition: HfCl₄ [hafnium tetrachloride] on a layer of each inhibitor on bare C54-TiSi₂(001)", "what_changes": "the inhibitor"}], "method": {"slab": "The slab was cut from the bulk crystal, with 4 atomic layers. The lowest 2 are held at the bulk's places. Learned potentials proposed the layer's packing. For this record DFT relaxed all but the 48 held atoms of the slab's 210 (Ti₃₂Si₆₄P₆C₂₄H₆₆O₁₈), in a periodic cell of 12.55 by 12.62 Å at 98° (1.57 nm²) that is 27.5 Å high. Those atoms and that height are the full layer's.", "dft": "Plane-wave PAW DFT, with a cutoff of 540 eV (around which the plane waves fade out), a 2×2 mesh of k-points shifted from Γ by 0.5 and 0.5 of a step, Gaussian smearing of 0.2 eV and a dipole correction. Each gas is one molecule in a box, at the same cutoff. Structures were converged on r²SCAN+rVV10's own forces, to 0.05 eV/Å, or at worst 0.1, unless a doubt says otherwise, by our optimiser, in which a learned potential only chooses the next point. Each energy is then a single point with a search for lower electronic states, magnetic ones included. The values in optB88-vdW and rev-vdW-DF2 are such single points on r²SCAN+rVV10's structures, and not those methods' own minima or saddles.", "search": "The structures were proposed by the potential PET-MAD (PET-MAD-S 1.6, learned from r²SCAN without spin), with D3(BJ) added. For binding, the whole precursor was dropped on the layer from up to 28 starts, and the lowest were briefly annealed with the layer. A reaction's own start counts as bound too, unless the potential's way in to it has a hump that would hinder it. A lower start behind such a hump is noted, or listed as a reaction if it binds by over 1.8 eV. Each search's energies count from the lowest, in DFT, of a few forms of the layer alone, among them any lower one that it had itself made. These reactions were searched, unless a note says otherwise: the sort that is fastest on the clean face and up to two others, at the roomiest places that the layer leaves, and the likeliest of a few sorts of attack on the inhibitor. For each, the precursor was lowered into the layer from up to 28 starts, held with its bonds half made, and annealed. The lowest structures were climbed to saddles, or scanned along those bonds. Where the top was low, the precursor was also drawn back out by stages, to look for a higher point on its way in. DFT then converged the best path's top and its products, but didn't follow the path between them. A saddle has a negative curvature in DFT along the reacting bonds, and may have soft unstable motions besides. Where none was reached, the top is a structure that springs held, without the springs' energy, which can lie above or below the true saddle. Where the way in has a top too, the values are for the one whose free energy at 500 K is estimated to be higher, and each rate takes whichever is higher by its own method and temperature. A second learned potential also annealed some of the best structures, and its structure is used where DFT found that clearly lower. A lower pose or path, or another reaction altogether, may exist.", "states": "All of these are r²SCAN+rVV10's, unless a key names another method. An atom's number is its place in the cell, and a bonded neighbour is any atom within about 1.3 times the sum of the covalent radii, which at a saddle can be a mere contact. Energies count from the surface before the step, with any arriving gas far away. The dipole is the whole cell's, and is positive where its positive end is on top. The room above a site is the mean distance to the inhibitors' nearest heavy atom from points 1.5, 3 and 4.5 Å above it, each counted up to 6 Å. Positions are those of the precursor and the atoms that hold it, with the vacuum along +z.", "rates": "Rates are by transition-state theory, from each named method's energies on r²SCAN+rVV10's structures, with a value for each temperature. The spread is the range of the methods' logarithms. rev-vdW-DF2 and optB88-vdW are close kin, so their agreement shows little. Gases are ideal, with their translation, rigid rotation, symmetry number and spin. Vibrations from the clean face are r²SCAN+rVV10's harmonic ones for the same sort of state without the inhibitor, so they leave out any entropy that crowding takes. Estimated vibrations come from a rule of ours, which turns a gas's rigid motions into soft vibrations and is fitted to calculated ones, so their prefactors are only typical ones. On 919 calculated states, most of them outside that fit, it misses the free energy's thermal part by 12% on average (about 13-fold in a rate at 280 °C), and by far more with bulky ligands, so it's shifted to match a like calculated state where there is one. Every site is taken to cover 0.2 nm², to match the calculated one, to ignore its neighbours and to trap each molecule that strikes it while it's empty. Desorption follows from that by detailed balance. “At once” marks a constant over kT/h, about 10¹³ s⁻¹, where this theory fails and no spread is given. A reaction's rate is how fast an unreacted site is converted for good, if that were its only reaction. A product can fall back until its by-product leaves, or until a further step uses it up, which is assumed to take a second. Only the time that a site spends unreacted is counted, so a rate can exceed that step's. The rate includes the wait for a molecule, so it can't exceed the collisions, and methods that all reach that limit may still differ on the barrier. Tunnelling, other conformers and a weakly bound molecule's free gliding are left out, so the spread isn't the whole error. These are single steps on an ideal face, and not rates of growth."}, "known_errors": ["This method's transition states missed our check against measurements: r²SCAN+rVV10 put 18 of 19, mostly of small molecules on silicon and metals, lower against the gas than experiments do, and was off by 0.38 eV on average (76% of their mean size, or 3.7 decades in a rate at 250 °C), and rev-vdW-DF2 by 0.30 eV (59%). A second check judged r²SCAN+rVV10's mean errors by pass marks that we fixed beforehand. Its measurements are mostly of small molecules, and its desorptions mostly of weakly bound ones, near 200 K. The 55 free-energy barriers to desorption from metals were 22% off, mostly too high, which passes, but is no better than guessing one value for all (rev-vdW-DF2 was 30% off, mostly too low, and misses). Without Au and Ag r²SCAN+rVV10's error is 32%, which would miss. The 31 on bare oxides and graphite were 18% off, which passes (rev-vdW-DF2 was 29% off, and misses). The 20 prefactors of desorption were 1.5 decades off, mostly too high, which only just passes, but is no better than guessing one value for all. The 16 free-energy barriers to a first reaction on metals were 26% off, mostly too low, which misses (rev-vdW-DF2 was 26% off, mostly too low, and misses). The 14 free-energy barriers to a layer's decomposition on metals were 51% off, mostly too high, which misses, and is no better than guessing one value for all (rev-vdW-DF2 was 50% off, and misses). The worst was four times too high, in a perfect layer that left its fragments no free site, and 3 more layers gave no value. The 10 chances that a precursor reacts at a collision were 4.2 decades off, too high in 8, which misses, and is no better than guessing one value for all (rev-vdW-DF2 was 4.0 decades off, too high in 8, and misses). About half of those references are our estimates from the dose that saturates a face, whereas the calculation is for its best site. The 12 chances that H₂ or CH₄ reacts at a collision with a metal were 1.6 decades off, too high in 12, which passes (rev-vdW-DF2 was 1.0 decades off, too high in 10, and passes). The 43 full layers' densities were 27% off, which misses. On metals the outcome was right for 42 of 43 molecules that react on heating, and 18 of 27 that leave whole, which misses. Another 5 of its slowest cases hadn't ended. No rate was checked for a precursor of Mo, Ru or Hf, on a native oxide, or for any precursor on a layer.", "The layer is one packing in a small periodic cell, on an ideal slab, and a missing molecule repeats in every cell. A real layer has a range of gaps, and boundaries and dirt, and can spread aside to make room. A co-reactant can also change it, as by hydrolysing a silane's remaining ligands. So these numbers don't say whether a real film grows. No barrier in a layer has been checked against a measurement.", "Forty cases on layers were searched again, from another seed and with twice the effort. In r²SCAN+rVV10, 76 bound states moved by 0.06 eV on average (5% of the binding), and three were lower by 0.2 to 0.9 eV. 126 reactions' tops moved by 0.15 eV (13% of their mean distance from the gas's level): 12 were lower by 0.2 to 1.3 eV, and 14 higher by 0.2 to 1.0. So the fastest rate at 250 °C moved over a hundredfold on 17 of 75 faces. Both searches share their potentials and their rules for sites, and can miss the same path.", "Outside the rates, energies are electronic ones, extrapolated to no smearing, with no zero-point, thermal or entropy terms and no spin–orbit coupling. They hold for this slab and coverage, and the slab's size wasn't varied for this case.", "These are calculated steps on ideal slabs, and no forecast of whether or where a film grows, even where the methods agree. A rule that we built on such steps called 22 of 50 published cases of selective deposition rightly (44%), where always saying “no selectivity” gets 25.", "The TiSi₂(001) slab isn't in its lowest form. The values here count from the slab as it was prepared, unless they say otherwise. We didn't test whether a state has taken a lower form."], "on_the_full_layer": {"the_layer_alone": {"room_above_the_roomiest_site_Å": 2.4, "work_function_eV": 3.47, "dipole_e_Å": 0.34}, "binding": {"value": {"quantity": "adsorption energy of the whole precursor, which is negative where it binds", "eV": {"r²SCAN+rVV10": -1.36, "optB88-vdW": -1.41, "rev-vdW-DF2": -1.09}, "agreement": "The slab's 3 methods with dispersion agree on the sign, and span 0.32 eV, or 24% of r²SCAN+rVV10's value."}, "held_by": "bonding of its Hf to an inhibitor's O", "shortest_distances_Å": {"its Hf to an inhibitor's O": 2.13}, "height_of_its_Hf_above_the_undisturbed_layer's_highest_heavy_atom_Å": -2.1, "bader_charge_of_the_bound_molecule_e": -0.07}, "reactions": [{"sort": "scission of its Hf–Cl bond", "equation": "HfCl₄ → HfCl₃* + Cl*", "outcome": "Its products didn't keep their bonds as DFT relaxed them."}, {"sort": "an attack at the inhibitor's own O–H", "equation": "[C₄H₉O₃P]H* + HfCl₄ → [C₄H₉O₃P]HfCl₃* + HCl"}], "rates": {"celsius": [150, 250, 350], "gas_pressure_Pa": 10, "log10_collisions_with_a_site_per_second": [4.2, 4.1, 4.1], "the_whole_molecule": {"vibrations": "estimated", "entropy_of_adsorption_J_per_mol_K_at_250_C_and_1_bar": -187, "desorption": {"log10_prefactor_per_second_at_250_C": 17.6, "arrhenius_activation_energy_eV_at_250_C": {"r²SCAN+rVV10": 1.24, "rev-vdW-DF2": 0.97, "optB88-vdW": 1.29}, "log10_rate_constant_per_second": {"r²SCAN+rVV10": [2.8, 5.7, 7.6], "rev-vdW-DF2": [6.0, 8.3, 9.8], "optB88-vdW": [2.2, 5.2, 7.2], "spread": [3.8, 3.1, 2.6]}}, "log10_share_of_sites_taken_if_it_did_not_react": {"r²SCAN+rVV10": [0.0, -1.6, -3.5], "rev-vdW-DF2": [-1.9, -4.2, -5.7], "optB88-vdW": [0.0, -1.1, -3.1], "spread": [1.9, 3.1, 2.6]}}, "reactions": [{"equation": "[C₄H₉O₃P]H* + HfCl₄ → [C₄H₉O₃P]HfCl₃* + HCl, where the inhibitor's group is in square brackets", "vibrations": "estimated", "over_its_transition_state_from_the_bound_molecule": {"log10_prefactor_per_second_at_250_C": 13.1, "arrhenius_activation_energy_eV_at_250_C": {"r²SCAN+rVV10": 0.6, "rev-vdW-DF2": 0.58, "optB88-vdW": 0.61}, "log10_rate_constant_per_second": {"r²SCAN+rVV10": [5.9, 7.3, 8.2], "rev-vdW-DF2": [6.2, 7.5, 8.4], "optB88-vdW": [5.9, 7.2, 8.2], "spread": [0.3, 0.3, 0.2]}}, "log10_reverse_rate_constant_per_second": {"r²SCAN+rVV10": [11.8, 12.1, 12.2], "rev-vdW-DF2": [11.9, 12.1, 12.3], "optB88-vdW": [11.8, 12.1, 12.2], "spread": [0.1, 0.0, 0.1]}, "log10_chance_that_a_colliding_molecule_reacts_before_it_leaves": {"r²SCAN+rVV10": [0.0, 0.0, -0.1], "rev-vdW-DF2": [-0.2, -0.8, -1.4], "optB88-vdW": [0.0, 0.0, 0.0], "spread": [0.2, 0.8, 1.4]}, "log10_rate_per_site_per_second": {"r²SCAN+rVV10": [4.1, 4.1, 4.0], "rev-vdW-DF2": [3.9, 3.3, 2.7], "optB88-vdW": [4.1, 4.1, 4.0], "spread": [0.2, 0.8, 1.3]}}]}}, "on_the_layer_with_one_molecule_missing": {"the_layer_alone": {"room_above_the_roomiest_site_Å": 2.8, "work_function_eV": 3.87, "dipole_e_Å": 0.0}, "binding": {"doubts": ["Some of these results are doubtful; see the notes after them."], "value": {"quantity": "adsorption energy of the whole precursor, which is negative where it binds", "eV": {"r²SCAN+rVV10": -1.94, "optB88-vdW": -2.01, "rev-vdW-DF2": -1.69}, "agreement": "The slab's 3 methods with dispersion agree on the sign, and span 0.32 eV, or 16% of r²SCAN+rVV10's value."}, "held_by": "bonding of its Hf to an inhibitor's O, bonding of its Cl to the face's Ti and bonding of its Hf to an inhibitor's P", "shortest_distances_Å": {"its Cl to the face's Ti": 2.47, "its Hf to an inhibitor's O": 2.17}, "height_of_its_Hf_above_the_undisturbed_layer's_highest_heavy_atom_Å": -4.0, "bader_charge_of_the_bound_molecule_e": -0.13, "changes_among_the_surface's_own_bonds": "O142–H152 formed, and H152–O160 parted", "notes_on_the_results": {"doubts": ["A proton of the surface has already moved in the bound state, from which no path was searched, so a barrier from it is an upper limit, and a rate that waits on it a lower one."]}}, "reactions": [{"sort": "scission of its Hf–Cl bond", "equation": "HfCl₄ → HfCl₃* + Cl*", "outcome": "DFT converged a saddle. On the way in between the inhibitors, the potential found no hump that lay above both its own top of the reaction and a level 1.1 eV under the gas.", "doubts": ["Some of these results are doubtful; see the notes after them."], "values": [{"quantity": "energy of the saddle, from the layer and the gas apart", "eV": {"r²SCAN+rVV10": -1.54, "optB88-vdW": -1.58, "rev-vdW-DF2": -1.38}, "agreement": "The slab's 3 methods with dispersion agree on the sign, and span 0.20 eV, or 13% of r²SCAN+rVV10's value."}, {"quantity": "barrier, from the bound precursor to the saddle", "eV": {"r²SCAN+rVV10": 0.4, "optB88-vdW": 0.43, "rev-vdW-DF2": 0.3}, "agreement": "The slab's 3 methods with dispersion span 0.13 eV, or 32% of r²SCAN+rVV10's value."}, {"quantity": "that top less the same reaction's on the clean face, each from its own reactants apart, in its own cell and at its own best site, which needn't be the same one", "eV": {"r²SCAN+rVV10": 1.85, "optB88-vdW": 1.64, "rev-vdW-DF2": 1.83}, "agreement": "The slab's 3 methods with dispersion agree on the sign, and span 0.21 eV, or 11% of r²SCAN+rVV10's value."}, {"quantity": "reaction energy with all the products on the surface, from the layer and the gas apart", "eV": {"r²SCAN+rVV10": -1.57, "optB88-vdW": -1.61, "rev-vdW-DF2": -1.42}, "agreement": "The slab's 3 methods with dispersion agree on the sign, and span 0.19 eV, or 12% of r²SCAN+rVV10's value."}], "states": [{"state": "the reaction's top", "energy_eV": -1.54, "lengths_Å": {"Hf192–Cl193": 3.27, "Hf192–Ti76": 3.45, "Cl193–Ti75": 2.34}, "height_of_its_Hf_above_the_undisturbed_layer's_highest_heavy_atom_Å": -6.1, "bonded_neighbours_Å": {"Ti75": "Cl193 2.34, 8 Si at 2.55 to 2.89", "Ti76": "Cl196 2.45, 8 Si at 2.58 to 2.78", "Hf192": "O102 2.12, Cl195 2.33, Cl194 2.39, Cl196 2.54, Si84 2.79, Si96 2.96", "Cl193": "Ti75 2.34"}, "bader_charges_e": {"Ti75": 1.35, "Ti76": 1.35, "Hf192": 2.28, "Cl193": -0.67}, "work_function_eV": 4.03, "dipole_e_Å": -0.13}, {"state": "the products on the surface", "energy_eV": -1.57, "lengths_Å": {"Hf192–Cl193": 3.94, "Hf192–Ti76": 3.39, "Cl193–Ti75": 2.29}, "height_of_its_Hf_above_the_undisturbed_layer's_highest_heavy_atom_Å": -6.1, "bonded_neighbours_Å": {"Ti75": "Cl193 2.29, 8 Si at 2.55 to 2.88", "Ti76": "Cl196 2.45, 8 Si at 2.58 to 2.77", "Hf192": "O102 2.14, Cl195 2.32, Cl194 2.37, Cl196 2.53, Si84 2.82, Si96 2.83", "Cl193": "Ti75 2.29"}, "bader_charges_e": {"Ti75": 1.36, "Ti76": 1.35, "Hf192": 2.25, "Cl193": -0.64}, "work_function_eV": 3.99, "dipole_e_Å": -0.1}], "positions_Å": {"the reaction's top": "Ti75 9.58 5.60 12.46; Ti76 5.84 8.67 12.47; Si84 8.47 8.08 12.33; Si96 7.78 10.49 12.48; O102 10.23 9.56 14.77; Hf192 8.20 8.94 14.97; Cl193 9.79 6.09 14.74; Cl194 8.29 7.79 17.06; Cl195 7.56 10.98 15.89; Cl196 5.73 8.38 14.90"}, "notes_on_the_results": {"doubts": ["Its saddle wasn't followed down to the reactants and the products.", "Bonds that the equation doesn't show have changed in the reaction's top (Si91–H191 formed, and Si85–H191 parted), and its energy includes that.", "Bonds that the equation doesn't show have changed in the products on the surface (Si91–H191 formed, and Si85–H191 parted), and its energy includes that."]}}], "not_searched": ["No further reaction was searched, since in the learned potential the precursor reacts freely with the face itself."], "rates": {"celsius": [150, 250, 350], "gas_pressure_Pa": 10, "log10_collisions_with_a_site_per_second": [4.2, 4.1, 4.1], "the_whole_molecule": {"vibrations": "estimated", "entropy_of_adsorption_J_per_mol_K_at_250_C_and_1_bar": -187, "desorption": {"log10_prefactor_per_second_at_250_C": 17.6, "arrhenius_activation_energy_eV_at_250_C": {"r²SCAN+rVV10": 1.79, "rev-vdW-DF2": 1.53, "optB88-vdW": 1.85}, "log10_rate_constant_per_second": {"r²SCAN+rVV10": [-3.7, 0.4, 3.2], "rev-vdW-DF2": [-0.6, 2.9, 5.3], "optB88-vdW": [-4.4, -0.2, 2.7], "spread": [3.8, 3.1, 2.6]}}, "log10_share_of_sites_taken_if_it_did_not_react": {"r²SCAN+rVV10": [0.0, 0.0, -0.1], "rev-vdW-DF2": [0.0, 0.0, -1.2], "optB88-vdW": [0.0, 0.0, 0.0], "spread": [0.0, 0.0, 1.2]}}, "reactions": [{"equation": "HfCl₄ → HfCl₃* + Cl*", "note": "By r²SCAN+rVV10 at 150 °C its product mostly falls back, so its rate rests on the assumed further step, and would be higher if that is quicker, as when its parts move apart on the metal or one of them desorbs.", "vibrations": "from the clean face and estimated", "over_its_transition_state_from_the_bound_molecule": {"log10_prefactor_per_second_at_250_C": 13.1, "arrhenius_activation_energy_eV_at_250_C": {"r²SCAN+rVV10": 0.4, "rev-vdW-DF2": 0.3, "optB88-vdW": 0.43}, "log10_rate_constant_per_second": {"r²SCAN+rVV10": [8.3, 9.2, 9.9], "rev-vdW-DF2": [9.5, 10.2, 10.7], "optB88-vdW": [8.0, 9.0, 9.6], "spread": [1.5, 1.2, 1.1]}}, "log10_reverse_rate_constant_per_second": {"r²SCAN+rVV10": [12.2, 12.4, 12.5], "rev-vdW-DF2": [12.1, 12.3, 12.4], "optB88-vdW": [12.2, 12.3, 12.5], "spread": [0.1, 0.1, 0.1]}, "log10_rate_of_first_reaching_its_product_per_site_per_second": {"r²SCAN+rVV10": [4.2, 4.1, 4.1], "rev-vdW-DF2": [4.2, 4.1, 4.1], "optB88-vdW": [4.2, 4.1, 4.1], "spread": [0.0, 0.0, 0.0]}, "log10_rate_per_site_per_second": {"r²SCAN+rVV10": [-3.9, -3.1, -2.7], "rev-vdW-DF2": [-2.6, -2.2, -3.0], "optB88-vdW": [-4.2, -3.4, -2.8], "spread": [1.6, 1.2, 0.3]}}]}}, "notes_on_the_results": {"doubts": ["This four-layer slab takes a slight (2×1) distortion, which is calculated and not a measured one."]}, "run_times": ["annealing of the layer with the learned potential PET-MAD and D3(BJ), 2 runs (191 to 210 atoms): 901 to 1,536 s each on 16 vCPUs (AMD EPYC).", "search for the precursor's poses on the layer with the learned potential PET-MAD and D3(BJ), 2 runs (196 to 215 atoms): 1,054 to 1,336 s each on 16 vCPUs (AMD EPYC).", "search for the precursor's reaction in the layer with the learned potential PET-MAD and D3(BJ), 3 runs (196 to 215 atoms): 3,768 to 5,146 s each on 16 vCPUs (AMD EPYC).", "r²SCAN+rVV10 relaxation of a molecule in the DFT code, with the learned potential PET-MAD choosing the steps, 2 runs (2 to 5 atoms): 15 to 19 s each on 8 vCPUs (AMD EPYC).", "r²SCAN+rVV10 single point of a molecule in the DFT code, with a search for lower electronic states, 2 runs (2 to 5 atoms): 16 to 35 s each on 8 vCPUs (AMD EPYC).", "r²SCAN+rVV10 relaxation, with the learned potential PET-MAD choosing the steps, 14 runs (191 to 215 atoms): 61 to 854 s each on 16 vCPUs (AMD EPYC, Intel Xeon).", "anneals by molecular dynamics, and relaxations with a learned potential, and not DFT, 5 runs (196 to 215 atoms): 130 to 172 s each on one shared H100.", "r²SCAN+rVV10 single point, with a search for lower electronic states, 10 runs (191 to 215 atoms): 749 to 2,910 s each on 16 vCPUs (AMD EPYC, Intel Xeon).", "r²SCAN+rVV10 search for a saddle in the DFT code, with the learned potential PET-MAD choosing the steps, 3 runs (196 to 215 atoms): 363 to 3,008 s each on 16 vCPUs (AMD EPYC, Intel Xeon).", "rev-vdW-DF2 single point, with a search for lower electronic states, 9 runs (191 to 215 atoms): 392 to 652 s each on 16 vCPUs (AMD EPYC).", "optB88-vdW single point, with a search for lower electronic states, 9 runs (191 to 215 atoms): 432 to 1,521 s each on 16 vCPUs (AMD EPYC, Intel Xeon).", "rev-vdW-DF2 single point of a molecule in the DFT code, with a search for lower electronic states, 2 runs (2 to 5 atoms): 15 to 25 s each on 8 vCPUs (AMD EPYC).", "optB88-vdW single point of a molecule in the DFT code, with a search for lower electronic states, 2 runs (2 to 5 atoms): 11 to 25 s each on 8 vCPUs (AMD EPYC)."]}